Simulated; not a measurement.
{"formula": "ScNbMo4", "space_group": "F-43m", "property": "electric field gradients and quadrupole couplings", "method": {"name": "r²SCAN", "program": "dft", "known_error": "In our tests on 74 crystals, 83 quadrupole couplings of various elements lay typically 10% from the measured ones, and within 25% four times in five, though small ones can be far off."}, "notes": ["Vzz at other sites: Sc 0 by symmetry, Nb 0 by symmetry."], "caution": "Some of these results are doubtful; see the notes after them.", "structure": {"cell": {"a": 7.491}, "sites": [["Sc", "4a", 0, 0, 0], ["Nb", "4c", 0.25, 0.25, 0.25], ["Mo", "16e", 0.6249, 0.6249, 0.6249]], "relaxed_in": "r²SCAN", "starting_structure": "a calculated one from the Alexandria database"}, "values": {"sites": null}, "ground_state": {"method": "r²SCAN", "program": "dft", "energy_above_hull_meV_per_atom": 54, "magnetic_order": "none"}, "notes_on_the_results": {"notes": ["The gradients are for atoms at rest. Vzz is the tensor's principal value of largest size, in 10²¹ V/m², and η its asymmetry. C_Q is the size of eQVzz/h, for ⁹⁵Mo, which has spin 5/2 and Q = −22 mb (Stone, IAEA, INDC(NDS)-0833, 2021). None is given as a value, since a gradient at Mo didn't settle.", "The gradient at Mo didn't settle, since its Vzz of about +0.52 changes by 0.36 on a coarser mesh of k-points.", "At another element's site that isn't called unsure, a coarser mesh of k-points may change the gradient by up to a quarter, or by 0.04 × 10²¹ V/m² where it is small."]}, "run_times": {"this_property": ["r²SCAN single point with electric field gradients, 2 runs (6 atoms): 10 s (12×12×12 k-mesh) and 17 s (16×16×16 k-mesh) on 4 vCPUs (AMD EPYC)."]}}